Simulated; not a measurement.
{"formula": "LiGaSe2", "space_group": "Pna2_1", "property": "an insulator's gap by self-consistent GW, with excitons in the screening", "method": {"name": "QSGW with the vertex, starting from the crystal as relaxed in r²SCAN", "program": "VASP 6.6.1; our DFT code", "as_run": ["QSGW with the vertex, by VASP on top of our DFT code's G₀W₀, on the structure that r²SCAN relaxed in our DFT code, without spin–orbit coupling or phonons. Starting from HSE06, the levels and orbitals are iterated in both G and the screening, first plainly and then with the attraction between electrons and holes in the screening."], "by_quantity": ["band gap, least direct gap: QSGW with the vertex"], "in_general": "Quasiparticle self-consistent GW, with a vertex that adds the attraction between electrons and holes to its screening, and so removes most of plain QSGW's excess. A like method missed measured gaps by 0.3 eV on average over 101 crystals (Großmann and colleagues, 2025). Spin–orbit coupling and phonons, which both narrow gaps, are left out. Our DFT code calculates the first step and VASP the further cycles. Our own scripts extrapolate the first step in plane waves and k-points, add the cycles' change, corrected for their coarse mesh, and interpolate onto denser bands.", "caveats": ["The vertex's step is from 4 k-points, with 52 filled bands and 48 empty ones. The numerical error is about ±0.26 eV, its largest part from the vertex's bands and cycles."]}, "notes": ["QSGW with the vertex, by VASP on top of our DFT code's G₀W₀, on the structure that r²SCAN relaxed in our DFT code, without spin–orbit coupling or phonons. Starting from HSE06, the levels and orbitals are iterated in both G and the screening, first plainly and then with the attraction between electrons and holes in the screening.", "The attraction between electrons and holes makes the electrons screen more strongly, and that is what narrows the gap."], "structure": {"cell": {"a": 6.878, "b": 8.278, "c": 6.591}, "sites": [["Li", "4a", 0.0875, 0.1218, 0], ["Ga", "4a", 0.0729, 0.626, 0.0032], ["Se", "4a", 0.0662, 0.6184, 0.3704], ["Se", "4a", 0.0937, 0.1346, 0.3871]], "relaxed_in": "r²SCAN", "starting_structure": "a measured one from the Crystallography Open Database"}, "values": {"band_gap_by_QSGW_with_the_vertex_in_eV": 3.97, "least_direct_gap_by_QSGW_with_the_vertex_in_eV": 3.97}, "notes_on_the_results": {"notes": ["Band gap by QSGW with the vertex: 3.97 eV, direct, at Γ.", "Between the two edge states HSE06 gives a gap of 3.21 eV, one step of GW from it gives 3.96, QSGW gives 4.33 and QSGW with the vertex gives 3.97."], "on_the_method": {"uncertainty_of_the_calculation": {"band gap": "0.26 eV"}}}, "run_times": {"this_calculation": ["Our DFT code, G₀W₀@HSE06 quasiparticle energies with their ground state, 2 runs (16 atoms, 948 bands, 100 eV screening cutoff): 31 s (8 k-points) and 73 s (16 k-points) on 16 vCPUs (AMD EPYC).", "Our DFT code, G₀W₀@r²SCAN quasiparticle energies with their ground state, 2 runs (16 atoms, 2 k-points): 26 s (948 bands, 100 eV screening cutoff) and 55 s (1,029 bands, 105 eV screening cutoff) on 4 vCPUs (AMD EPYC).", "Our DFT code, G₀W₀@r²SCAN quasiparticle energies with their ground state (16 atoms, 2 k-points, 1,918 bands, 165 eV screening cutoff): 20 s on 16 vCPUs (AMD EPYC).", "Our DFT code, G₀W₀@r²SCAN quasiparticle energies with their ground state (16 atoms, 2 k-points, 3,685 bands, 260 eV screening cutoff): 76 s on 60 vCPUs (AMD EPYC).", "Our DFT code, r²SCAN single point with band energies (16 atoms, 36 k-points, bands at 2 k-points): 25 s on 4 vCPUs (AMD EPYC)."]}}